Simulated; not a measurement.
{"formula": "Sr2ScAlSe5", "space_group": "Cmc2_1", "property": "Seebeck coefficient against doping and temperature", "of": {"carriers": "electrons"}, "method": {"name": "Boltzmann equation at a constant relaxation time, on HSE06's bands with spin–orbit coupling, as our own script fitted them to its levels and r²SCAN's", "program": "The DFT code and BoltzTraP2 26.3.1", "known_error": "In our only tests with gaps over 1 eV in r²SCAN, on three oxides and TiCoSb, whose gaps reach 2.2 eV, it fell short of all 14 measured coefficients, typically by a third. Our checks add no k-points between the lines that a note describes, so a value can occasionally be off by several times what they show, above all where many bands cross near an edge, as in a supercell."}, "notes": ["Each mass is that of one parabolic band with as many electrons and the same conductivity or Seebeck coefficient.", "While one sign of carrier conducts, the coefficient depends on how the relaxation time changes with energy, and not on its length. The second set of values has scattering in proportion to the density of states, which in doped crystals missed measurements by more, nearly always falling short, and sometimes had the wrong sign.", "The highest power factor is sought among the dopings of 10¹⁷ to 10²¹ per cm³ that give the coefficient the carriers' own sign, and leave the Fermi level within 0.5 eV of the gap.", "Doping only moves the Fermi level in the static crystal's bands, which is crude at 10²¹ per cm³. Phonon drag and polarons are left out, and whether the crystal can be so doped or so heated isn't calculated.", "The remaining notes are on the crystal's structure and ground state.", "The gap in r²SCAN+rVV10 is typically 20 to 30% too narrow, by our tests."], "caution": "Some of these results are doubtful; see the notes after them.", "values": {"net_doping_per_cm3": [1e+18, 1e+19, 1e+20, 1e+21], "seebeck_coefficient_microvolt_per_K": {"300 K": [-440, -247, -95, -16], "600 K": [-537, -341, -160, -32], "900 K": [-589, -391, -201, -49]}, "seebeck_coefficient_with_scattering_by_density_of_states_microvolt_per_K": {"300 K": [-385, -194, -52, 17], "600 K": [-478, -283, -114, 4], "900 K": [-535, -338, -156, -10]}, "seebeck_coefficient_by_axis_microvolt_per_K": {"a": {"300 K": [-444, -252, -100, -23], "600 K": [-544, -348, -167, -43], "900 K": [-598, -400, -210, -61]}, "b": {"300 K": [-418, -224, -50, null], "600 K": [-483, -285, -91, null], "900 K": [-519, -321, -124, null]}, "c": {"300 K": [-438, -246, -94, null], "600 K": [-534, -337, -156, null], "900 K": [-580, -383, -191, null]}}, "conductivity_over_relaxation_time_1e18_per_ohm_m_s": {"300 K": [0.052, 0.52, 4.7, 30], "600 K": [0.047, 0.47, 4.4, 29], "900 K": [0.043, 0.43, 4.1, 28]}, "conductivity_over_relaxation_time_by_axis_1e18_per_ohm_m_s": {"a": {"300 K": [0.095, 0.94, 8.9, 68], "600 K": [0.089, 0.89, 8.6, 67], "900 K": [0.084, 0.84, 8.2, 64]}, "b": {"300 K": [0.014, 0.14, 0.92, null], "600 K": [0.0097, 0.093, 0.67, null], "900 K": [0.0066, 0.064, 0.49, null]}, "c": {"300 K": [0.048, 0.47, 4.2, 20], "600 K": [0.042, 0.42, 3.9, 19], "900 K": [0.038, 0.37, 3.5, 17]}}, "fermi_level_above_the_conduction_band_bottom_eV": {"300 K": [-0.07, 0.0, 0.1, 0.45], "600 K": [-0.19, -0.07, 0.08, 0.44], "900 K": [-0.34, -0.16, 0.04, 0.42]}, "conductivity_mass_in_electron_masses": {"300 K": [0.54, 0.54, 0.6, 0.95], "600 K": [0.6, 0.6, 0.64, 0.97], "900 K": [0.66, 0.66, 0.69, 1.0]}, "seebeck_mass_in_electron_masses": {"300 K": [0.66, 0.66, 0.73, 0.52], "600 K": [0.7, 0.7, 0.72, 0.53], "900 K": [0.7, 0.7, 0.7, 0.55]}, "highest_power_factor_over_relaxation_time_1e10_W_per_m_K2_s": {"300 K": 4.3, "600 K": 11, "900 K": 17}, "doping_at_that_power_factor_per_cm3": {"300 K": 6e+19, "600 K": 1e+20, "900 K": 2e+20}, "seebeck_coefficient_at_that_power_factor_microvolt_per_K": {"300 K": -119, "600 K": -146, "900 K": -163}, "gap_of_these_bands_eV": 2.29}, "structure": {"cell": {"a": 4.011, "b": 18.036, "c": 12.73}, "sites": [["Sr", "4a", 0, 0.1182, 0], ["Sr", "4a", 0, 0.1286, 0.362], ["Sc", "4a", 0, 0.2091, 0.6562], ["Al", "4a", 0, 0.4389, 0.2502], ["Se", "4a", 0, 0.0487, 0.6433], ["Se", "4a", 0, 0.2924, 0.0167], ["Se", "4a", 0, 0.311, 0.3075], ["Se", "4a", 0, 0.3525, 0.6781], ["Se", "4a", 0, 0.5011, 0.4104]], "relaxed_in": "r²SCAN+rVV10", "starting_structure": "a calculated one from the Alexandria database"}, "ground_state": {"method": "r²SCAN+rVV10", "program": "dft", "energy_above_hull_meV_per_atom": 7, "magnetic_order": "none"}, "notes_on_the_results": {"notes": ["The bands are r²SCAN's, corrected by a fit to HSE06's own levels at 36 k-points. Near the edges the fit misses a point that is left out of it by about 2 meV, on average.", "The bands have a gap of 2.29 eV, against a gap of 1.78 eV in r²SCAN with spin–orbit coupling.", "The sums count the calculated bands' states within 1.2 eV of the band edges, with BoltzTraP2's limit on the Fermi function's argument (fd._FD_XMAX) set to 60. For the second set, our script finds the mean squared velocity at each energy in bins of 0.005 meV, on up to eight randomly shifted k-meshes.", "BoltzTraP2 interpolated the bands from 392 k-points that symmetry leaves distinct, and misses further points near the edges by about 1 meV. The crystal's lattice planes lie up to 12.7 Å apart, so each k-point near a band edge was put on a line of 16 across the zone, at right angles to those planes. As a check, the sums were repeated with lines of half as many, and with a Fourier series that is smoother from one line to the next, each time with other random shifts. That changes the given tables of Seebeck coefficients and conductivities by 5% or less, with a coefficient's size taken as at least 86 μV/K and at most 500. Any that it changes by over 5%, or doesn't give, is null, as is an axis's coefficient wherever its conductivity is. So is any mass or power factor that rests on one, or itself changes by over 10%, or whose best doping isn't settled. The values along an axis are null wherever it conducts under 2% as well as the best, since the fit's errors of a few meV can exceed the bands' own dispersion along it.", "The values without an axis are for grains of all orientations side by side. It can conduct under 5% as well along b as it does at best, so the coefficient there is of little use."]}, "run_times": {"this_property": ["r²SCAN single point, 2 runs (18 atoms): 20 s (20 k-points) and 54 s (80 k-points) on 4 vCPUs (AMD EPYC).", "r²SCAN single point with band energies (18 atoms, 20 k-points, bands at 48 k-points): 24 s on 16 vCPUs (AMD EPYC).", "r²SCAN single point with band energies, 2 runs (18 atoms, 20 k-points, bands at 8 k-points): 28 to 31 s each on 4 vCPUs (AMD EPYC).", "r²SCAN+SOC single point with band energies, 5 runs (18 atoms, 20 k-points): from 43 s (bands at 6 k-points) to 2.5 min (bands at 55 k-points) on 16 vCPUs (Intel Xeon), summing to 7.9 min.", "Gaussian-process model of a hybrid's correction to the bands, 3 runs: 2 to 4 s each on 4 vCPUs (Intel Xeon), summing to 10 s.", "HSE06+SOC single point with band energies, 5 runs (18 atoms, 10 k-points, bands at 6 k-points, light settings): 2.7 to 5.9 min each on 32 vCPUs (Intel Xeon), summing to 21 min.", "r²SCAN+SOC single point with band energies, 5 runs (18 atoms, 20 k-points): from 2.0 min to 9.9 min (both of those: bands at 56 k-points) on 16 vCPUs (Intel Xeon), summing to 21 min.", "BoltzTraP2, band interpolation and Boltzmann transport, 3 runs (18 atoms, 30 bands): from 19 s (207 irreducible k-points) to 28 s (392 irreducible k-points) on 4 vCPUs (AMD EPYC), summing to 67 s.", "Together these used 19 vCPU-hours."]}}